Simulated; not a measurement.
{"formula": "Eu4Mg3H14", "space_group": "P-62m", "property": "electric field gradients and quadrupole couplings", "method": {"name": "r²SCAN", "program": "dft", "known_error": "In our tests on 74 crystals, none a known magnet or with a U, 83 quadrupole couplings lay typically 10% from the measured ones, but small ones can be far off, and in four salts with nearly degenerate d orbitals Fe's Mössbauer splittings were mostly 1.6 to 3 times too large."}, "notes": ["The gradients are for atoms at rest. Vzz is the tensor's principal value of largest size. A coupling is the size of eQVzz/h, for the isotope's tabulated quadrupole moment Q (Stone, IAEA, INDC(NDS)-0833, 2021). A site's number counts its element's sites in the structure's order.", "Spin–orbit coupling is left out, which can move the gradients at and beside Eu. In our tests it moved some heavy elements' by next to nothing, and Bi's in Bi₂Se₃ by over half.", "We haven't compared a gradient at Eu with measurement, so the known error doesn't cover it.", "The gradients are those of the magnetic state, whose order, uneven filling of the orbitals or slight distortion can give a site a gradient or an asymmetry that the structure's symmetry forbids. Where it makes a site's atoms differ, the largest is given. An NQR line leaves out the hyperfine field of that order, which would split it.", "Our tests had no ²H.", "The remaining notes are on the crystal's structure and ground state.", "r²SCAN can make the volume of a compound of divalent Eu 5% too small.", "r²SCAN puts europium's filled 4f states too high, so the real gap may be much wider than r²SCAN's.", "r²SCAN can choose the wrong magnetic order, or give one to a crystal that really has none."], "caution": "Some of these results are doubtful; see the notes after them.", "values": {"sites": {"Eu1": {"Vzz_1e21_V_per_m2": 12.2, "asymmetry": 0.0, "isotope": "151Eu", "quadrupole_coupling_size_MHz": 265, "highest_NQR_line_MHz": 79.6}, "Eu2": {"Vzz_1e21_V_per_m2": -4.33, "asymmetry": 0.0, "isotope": "151Eu", "quadrupole_coupling_size_MHz": 94.6, "highest_NQR_line_MHz": 28.4}, "Mg": {"Vzz_1e21_V_per_m2": 1.49, "asymmetry": 0.14, "Vzz_axis": "at right angles to c (towards a neighbouring H)", "isotope": "25Mg", "quadrupole_coupling_size_MHz": 7.19, "highest_NQR_line_MHz": 2.15}, "H1": {"Vzz_1e21_V_per_m2": -0.65, "asymmetry": 0.0, "isotope": "2H", "quadrupole_coupling_size_MHz": 0.045, "highest_NQR_line_MHz": 0.034}, "H2": {"Vzz_1e21_V_per_m2": 0.14, "asymmetry": 0.21, "isotope": "2H", "quadrupole_coupling_size_MHz": 0.0097, "highest_NQR_line_MHz": 0.0078}, "H3": {"Vzz_1e21_V_per_m2": 0.3, "asymmetry": 0.9, "isotope": "2H", "quadrupole_coupling_size_MHz": 0.021, "highest_NQR_line_MHz": 0.02}, "H4": {"Vzz_1e21_V_per_m2": 0.28, "asymmetry": 0.16, "isotope": "2H", "quadrupole_coupling_size_MHz": 0.019, "highest_NQR_line_MHz": 0.015}}}, "structure": {"cell": {"a": 6.406, "c": 7.007}, "sites": [["Eu", "2c", "1/3", "2/3", 0], ["Eu", "2e", 0, 0, 0.2379], ["Mg", "3g", 0.4564, 0, 0.5], ["H", "2d", "1/3", "2/3", 0.5], ["H", "3f", 0.7354, 0, 0], ["H", "3g", 0.7659, 0, 0.5], ["H", "6i", 0.3884, 0, 0.2306]], "relaxed_in": "r²SCAN", "starting_structure": "a guess, made by putting other elements into another crystal's structure, and relaxing or resizing it with learned potentials"}, "ground_state": {"method": "r²SCAN", "program": "dft", "energy_above_hull_meV_per_atom": 3, "magnetic_order": "ferromagnetic"}, "notes_on_the_results": {"notes": ["Among the atoms of Mg, Vzz lies along 3 different directions.", "Where the asymmetry is near 1, Vzz's sign and axis say little."]}, "run_times": {"this_property": ["r²SCAN single point with electric field gradients (21 atoms, 6×6×6 k-mesh, spin-polarised): 32 s on 16 vCPUs (Intel Xeon)."]}}